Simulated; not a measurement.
{"material": "Hf on InP(110)", "family": "semiconductors under one contact", "design": {"semiconductor": "InP", "face": "(110)", "contact": "Hf"}, "name": "Hf on InP(110)", "semiconductor": "InP", "semiconductor_face": "(110)", "contact": "Hf", "contact_structure": "hcp", "contact_space_group": "P6_3/mmc", "spin": "none, so any magnetic order is left out", "terminating_element": null, "segregated_element": null, "method": "Periodic cells of alternating semiconductor and contact, each with two interfaces and its own orientation of the contact, which takes the strain. The learned potential PET-MAD chose each cell's endings and arrangement. Our DFT code then relaxed all but the semiconductor's middle in r²SCAN (PAW, 480 eV). A barrier joins r²SCAN's Fermi level to the bulk's HSE06 band edges through the electrostatic potential in that middle, with spin–orbit coupling in the valence edge. It and the interface energy are means of the cell's two interfaces. The interface energy is against the bulk semiconductor and the strained contact, whose strain energy is the learned potential's, at the chemical potentials given, which are in the middle of any range that is left free, and against the pure element for any added atoms. That with no reservoir has each cell at the potentials that favour it least, of those that the two crystals allow. A relaxation has settled once its forces are under 0.12 eV/Å and the next step promises under 0.03 eV, or once they are under 0.35 eV/Å and two steps have gained under 0.03 eV.", "check_against_measurements": {"summary": "The calculated electron barriers were compared with 84 published values, for cleanly laid metals and a few silicides on 16 semiconductors, and their difference between two semiconductors under one contact was 0.42 eV off (root mean square), or 0.38 eV without two partly finished cases. Diamond, SiC, GaN and ZnO were then set aside, as their barriers had been 0.6 to 1.2 eV off in separate checks of changing the contact, and on the other eleven it was 0.30 eV off, against 0.58 eV for predicting none, with barriers that were 0.16 eV too low on average, and nearly 0.4 eV on ZnS, ZnTe and CdTe. The difference between two contacts on one III–V crystal was worse than predicting none, and so was that between two nitrides or other such compounds on Si or Ge. On Ge, counting a later comparison, six of the seven contacts that were calculated under 0.35 eV measure 0.49 to 0.60. The ordered alloys, InAs, GaSb, AlSb, AlP, BP, BAs, BeTe, CdSe, the polar faces of CdS, compound contacts on any of these but Si and Ge, hole barriers, interface energies and the effect of changing the face are unchecked.", "properties": {"electron barrier": {"bar": "missed, with an error in a change of 0.42 eV, against a bar of 0.40 and 1.50 for predicting no change, once two partly finished cases are counted", "least_change_taken_as_resolved": "0.45 eV"}}, "failed": {"a barrier's change between two contacts on one III–V crystal": "an error in a change of 0.22 eV, against a bar of 0.40 and 0.17 for predicting no change", "a barrier's change between two nitrides or other such compounds on Si or Ge": "an error in a change of 0.36 eV, against a bar of 0.40 and 0.26 for predicting no change"}}, "notes": ["every interface is clean and at 0 K; the search lets the outer 3 to 4 Å of each crystal mix, which for a reactive metal can take up most or all of the contact, as that may be only 11 Å thick", "the search is short and can miss the lowest arrangement, and the barriers have no image lowering or band bending", "the k-mesh is shifted to leave out the zone's centre, so states at a band's very edge aren't sampled; a negative barrier means that the Fermi level lies in the band, and its size is rough", "VASP supplied the band edges' small steps from the k-mesh to the true extrema, and the spin–orbit shift"], "caution": "Some of these results are doubtful; see the notes after them.", "electron_barrier_eV": 0.32, "hole_barrier_eV": 1.02, "hse06_band_gap_eV": 1.34, "interface_energy_J_per_m2": -1.68, "interface_energy_with_no_reservoir_J_per_m2": -1.41, "values_are": "means over the cells", "cells_without_a_result": 0, "barrier_standard_error_eV": 0.12, "barrier_standard_error_is": "from the difference between a cell's two interfaces", "chemical_potentials_against_the_elements_eV": {"In": -0.38, "P": -0.38, "Hf": 0.0}, "cells": [{"contact_face": "(10-11)", "contact_strains_percent": [5.5, -4.8], "area_angstrom2": 73.9, "formula": "Hf46In38P44", "electron_barrier_eV": 0.48, "hole_barrier_eV": 0.86, "interface_energy_J_per_m2": -1.66, "k_mesh": [4, 4, 1], "largest_force_eV_per_angstrom": 0.095, "relaxation_settled": true, "thickest_mixed_layer_angstrom": 2.8, "contact_atoms": 46, "contact_atoms_over_3.6_angstrom_from_the_semiconductors": 16, "structure_from_the_learned_potential": {"lattice_angstrom": [[4.174, 5.904, 0.0], [-8.349, 5.904, 0.0], [-5.433, 0.819, 40.508]], "species": ["Hf", "Hf", "Hf", "Hf", "Hf", "Hf", "Hf", "Hf", "Hf", "Hf", "P", "P", "P", "Hf", "Hf", "P", "Hf", "Hf", "Hf", "P", "P", "P", "Hf", "In", "In", "In", "In", "In", "P", "In", "P", "P", "In", "P", "In", "P", "In", "In", "P", "In", "In", "In", "P", "P", "P", "In", "In", "In", "P", "P", "P", "In", "In", "In", "P", "P", "P", "In", "In", "In", "P", "P", "P", "In", "In", "In", "P", "P", "P", "In", "In", "In", "P", "P", "P", "In", "P", "P", "In", "P", "In", "P", "In", "In", "P", "In", "P", "In", "In", "In", "P", "P", "Hf", "Hf", "P", "Hf", "Hf", "Hf", "Hf", "P", "P", "P", "In", "P", "Hf", "Hf", "Hf", "Hf", "Hf", "Hf", "Hf", "Hf", "Hf", "Hf", "Hf", "Hf", "Hf", "Hf", "Hf", "Hf", "Hf", "Hf", "Hf", "Hf", "Hf", "Hf", "Hf", "Hf"], "cartesian_positions_angstrom": [[-1.496, 7.982, -17.584], [-6.486, 5.086, -17.611], [-0.341, 4.807, -17.075], [0.47, 1.798, -17.026], [1.498, 7.285, -16.897], [3.028, 4.641, -16.723], [-3.589, 4.391, -16.807], [-4.664, 7.454, -16.612], [-2.019, 6.403, -15.21], [-2.588, 9.442, -15.212], [1.205, 3.499, -15.144], [-0.174, 8.403, -15.102], [3.234, 6.569, -14.966], [-1.529, 3.226, -14.478], [0.818, 6.017, -14.061], [-4.189, 7.545, -14.015], [-6.888, 6.909, -14.0], [-4.994, 10.05, -13.571], [-4.161, 4.88, -13.582], [-1.514, 5.336, -12.903], [-2.458, 10.536, -12.81], [-3.352, 2.475, -12.716], [-1.766, 7.997, -12.607], [0.748, 3.37, -12.113], [3.211, 6.48, -11.447], [-4.272, 6.859, -10.917], [-0.16, 6.45, -10.665], [-2.146, 2.806, -9.56], [-4.119, 4.542, -9.525], [-2.114, 8.986, -9.578], [-4.178, 10.613, -9.51], [0.069, 4.216, -9.392], [-5.961, 8.791, -9.36], [-2.08, 7.462, -7.4], [-4.114, 5.878, -7.318], [2.066, 7.405, -7.31], [4.162, 5.93, -7.304], [-0.016, 5.916, -7.279], [-6.222, 7.355, -7.259], [-2.087, 8.855, -5.218], [-6.262, 8.855, -5.218], [-2.087, 2.952, -5.218], [-4.174, 4.428, -5.218], [-4.174, 10.331, -5.218], [0.0, 4.428, -5.218], [-4.174, 5.904, -3.131], [-4.174, 11.807, -3.131], [0.0, 5.904, -3.131], [-2.087, 7.38, -3.131], [-6.262, 7.38, -3.131], [2.087, 7.38, -3.131], [-2.087, 8.855, -1.044], [-6.262, 8.855, -1.044], [-2.087, 2.952, -1.044], [-4.174, 4.428, -1.044], [-4.174, 10.331, -1.044], [0.0, 4.428, -1.044], [-4.174, 5.904, 1.044], [-8.349, 5.904, 1.044], [0.0, 5.904, 1.044], [-2.087, 7.38, 1.044], [-6.262, 7.38, 1.044], [2.087, 7.38, 1.044], [-2.087, 8.855, 3.131], [-6.262, 8.855, 3.131], [-2.087, 2.952, 3.131], [-4.174, 4.428, 3.131], [-4.174, 10.331, 3.131], [0.0, 4.428, 3.131], [-4.174, 5.904, 5.218], [-8.349, 5.904, 5.218], [0.0, 5.904, 5.218], [-2.087, 7.38, 5.218], [-6.262, 7.38, 5.218], [2.087, 7.38, 5.218], [-2.143, 8.986, 7.145], [-4.154, 4.348, 7.18], [-0.022, 4.344, 7.347], [-2.095, 2.811, 7.431], [-4.188, 10.476, 7.369], [-6.209, 8.868, 7.36], [-2.229, 7.368, 9.073], [-4.249, 5.771, 9.259], [0.266, 5.37, 9.681], [-2.135, 1.388, 9.632], [-8.196, 6.062, 9.589], [-6.056, 7.591, 9.628], [-3.521, 9.046, 10.554], [-3.107, 3.761, 10.989], [-1.217, 7.156, 11.449], [1.926, 4.776, 12.055], [-5.365, 5.534, 12.083], [-5.905, 8.165, 12.345], [-3.995, 11.117, 12.712], [-0.038, 1.912, 12.557], [1.674, 7.258, 12.765], [-0.499, 4.417, 12.732], [-1.132, 9.242, 13.568], [-3.239, 6.202, 13.59], [-3.774, 8.728, 14.072], [-0.593, 6.64, 14.218], [-2.716, 3.654, 14.285], [-6.044, 6.106, 14.484], [2.811, 6.038, 15.061], [0.073, 2.166, 15.221], [-3.583, 10.478, 15.995], [-1.228, 4.902, 16.008], [-2.124, 7.843, 16.102], [0.956, 7.638, 16.08], [-4.286, 4.578, 16.332], [-5.159, 7.773, 16.434], [1.652, 4.392, 16.526], [3.161, 6.464, 18.084], [-2.121, 3.494, 18.48], [-3.2, 6.392, 18.512], [-4.232, 9.414, 18.585], [0.022, 5.859, 18.691], [-1.007, 8.746, 18.781], [-6.335, 5.718, 18.654], [1.005, 2.727, 18.812], [1.277, 7.68, 20.835], [-3.962, 4.608, 21.022], [-5.077, 7.479, 20.815], [2.339, 4.646, 20.698], [-1.876, 6.895, 21.163], [-2.873, 9.803, 21.269], [0.159, 0.901, 21.084], [-0.861, 3.987, 21.18]]}, "structure_relaxed_in_r2scan": {"lattice_angstrom": [[4.174, 5.904, 0.0], [-8.349, 5.904, 0.0], [-5.452, 0.841, 40.525]], "species": ["Hf", "Hf", "Hf", "Hf", "Hf", "Hf", "Hf", "Hf", "Hf", "Hf", "P", "P", "P", "Hf", "Hf", "P", "Hf", "Hf", "Hf", "P", "P", "P", "Hf", "In", "In", "In", "In", "In", "P", "In", "P", "P", "In", "P", "In", "P", "In", "In", "P", "In", "In", "In", "P", "P", "P", "In", "In", "In", "P", "P", "P", "In", "In", "In", "P", "P", "P", "In", "In", "In", "P", "P", "P", "In", "In", "In", "P", "P", "P", "In", "In", "In", "P", "P", "P", "In", "P", "P", "In", "P", "In", "P", "In", "In", "P", "In", "P", "In", "In", "In", "P", "P", "Hf", "Hf", "P", "Hf", "Hf", "Hf", "Hf", "P", "P", "P", "In", "P", "Hf", "Hf", "Hf", "Hf", "Hf", "Hf", "Hf", "Hf", "Hf", "Hf", "Hf", "Hf", "Hf", "Hf", "Hf", "Hf", "Hf", "Hf", "Hf", "Hf", "Hf", "Hf", "Hf", "Hf"], "cartesian_positions_angstrom": [[-1.496, 8.003, -17.592], [-6.526, 5.049, -17.628], [-0.318, 4.804, -17.107], [0.474, 1.767, -17.042], [1.483, 7.311, -16.903], [2.979, 4.638, -16.789], [-3.556, 4.393, -16.837], [-4.61, 7.41, -16.627], [-2.01, 6.432, -15.223], [-2.602, 9.407, -15.2], [1.168, 3.521, -15.142], [-0.158, 8.433, -15.135], [3.272, 6.532, -14.971], [-1.536, 3.234, -14.49], [0.817, 6.062, -14.097], [-4.217, 7.498, -14.0], [-6.889, 6.985, -13.914], [-4.997, 10.026, -13.576], [-4.188, 4.856, -13.615], [-1.502, 5.365, -12.914], [-2.486, 10.527, -12.815], [-3.345, 2.476, -12.715], [-1.755, 7.995, -12.556], [0.75, 3.355, -12.031], [3.194, 6.434, -11.434], [-4.242, 6.906, -10.868], [-0.174, 6.452, -10.597], [-2.178, 2.811, -9.602], [-4.13, 4.572, -9.538], [-2.124, 9.018, -9.63], [-4.201, 10.607, -9.5], [0.071, 4.171, -9.395], [-5.957, 8.771, -9.322], [-2.082, 7.471, -7.412], [-4.112, 5.877, -7.313], [2.061, 7.42, -7.318], [4.147, 5.931, -7.295], [-0.013, 5.935, -7.259], [-6.232, 7.336, -7.234], [-2.087, 8.855, -5.218], [-6.262, 8.855, -5.218], [-2.087, 2.952, -5.218], [-4.174, 4.428, -5.218], [-4.174, 10.331, -5.218], [0.0, 4.428, -5.218], [-4.174, 5.904, -3.131], [-4.174, 11.807, -3.131], [0.0, 5.904, -3.131], [-2.087, 7.38, -3.131], [-6.262, 7.38, -3.131], [2.087, 7.38, -3.131], [-2.087, 8.855, -1.044], [-6.262, 8.855, -1.044], [-2.087, 2.952, -1.044], [-4.174, 4.428, -1.044], [-4.174, 10.331, -1.044], [0.0, 4.428, -1.044], [-4.174, 5.904, 1.044], [-8.349, 5.904, 1.044], [0.0, 5.904, 1.044], [-2.087, 7.38, 1.044], [-6.262, 7.38, 1.044], [2.087, 7.38, 1.044], [-2.087, 8.855, 3.131], [-6.262, 8.855, 3.131], [-2.087, 2.952, 3.131], [-4.174, 4.428, 3.131], [-4.174, 10.331, 3.131], [0.0, 4.428, 3.131], [-4.174, 5.904, 5.218], [-8.349, 5.904, 5.218], [0.0, 5.904, 5.218], [-2.087, 7.38, 5.218], [-6.262, 7.38, 5.218], [2.087, 7.38, 5.218], [-2.14, 9.003, 7.127], [-4.142, 4.353, 7.193], [-0.022, 4.347, 7.347], [-2.091, 2.803, 7.424], [-4.183, 10.485, 7.368], [-6.2, 8.874, 7.344], [-2.214, 7.404, 9.092], [-4.236, 5.816, 9.252], [0.316, 5.45, 9.642], [-2.084, 1.404, 9.63], [-8.181, 6.038, 9.605], [-6.081, 7.591, 9.582], [-3.462, 9.067, 10.58], [-3.08, 3.783, 11.01], [-1.212, 7.074, 11.459], [1.928, 4.768, 12.074], [-5.386, 5.505, 12.068], [-5.902, 8.182, 12.302], [-3.974, 11.073, 12.706], [-0.015, 1.868, 12.646], [1.696, 7.23, 12.756], [-0.457, 4.372, 12.792], [-1.164, 9.198, 13.558], [-3.242, 6.197, 13.565], [-3.788, 8.684, 14.105], [-0.62, 6.599, 14.246], [-2.771, 3.686, 14.29], [-6.032, 6.1, 14.459], [2.81, 6.041, 15.065], [0.138, 2.114, 15.342], [-3.57, 10.462, 15.971], [-1.219, 4.881, 16.061], [-2.14, 7.815, 16.137], [0.954, 7.64, 16.085], [-4.347, 4.568, 16.299], [-5.187, 7.733, 16.466], [1.688, 4.386, 16.543], [3.141, 6.454, 18.103], [-2.129, 3.466, 18.505], [-3.219, 6.361, 18.536], [-4.233, 9.394, 18.588], [0.036, 5.854, 18.716], [-1.044, 8.726, 18.808], [-6.318, 5.701, 18.689], [0.997, 2.725, 18.788], [1.246, 7.695, 20.858], [-4.016, 4.61, 20.989], [-5.062, 7.499, 20.801], [2.303, 4.673, 20.675], [-1.855, 6.901, 21.154], [-2.882, 9.814, 21.273], [0.168, 0.921, 21.1], [-0.841, 3.976, 21.164]]}}, {"contact_face": "(10-10)", "contact_strains_percent": [6.6, -4.4], "area_angstrom2": 49.3, "formula": "Hf32In23P28", "electron_barrier_eV": 0.19, "hole_barrier_eV": 1.14, "interface_energy_J_per_m2": -1.79, "rough_electron_barriers_at_the_semiconductors_upper_and_lower_faces_from_the_field_in_its_middle_eV": [-0.1, 0.49], "depth_of_the_deepest_atom_whose_bonding_differs_from_the_bulks_angstrom": 4.0, "k_mesh": [4, 4, 1], "largest_force_eV_per_angstrom": 0.072, "relaxation_settled": true, "thickest_mixed_layer_angstrom": 4.4, "contact_atoms": 32, "contact_atoms_over_3.6_angstrom_from_the_semiconductors": 9, "structure_from_the_learned_potential": {"lattice_angstrom": [[0.0, 5.904, 0.0], [-8.349, 0.0, 0.0], [-2.279, -2.273, 39.26]], "species": ["Hf", "Hf", "Hf", "P", "Hf", "Hf", "In", "Hf", "Hf", "P", "Hf", "P", "P", "Hf", "Hf", "In", "P", "P", "P", "In", "In", "In", "In", "P", "P", "In", "In", "P", "P", "In", "In", "P", "P", "In", "In", "P", "P", "In", "In", "P", "P", "In", "In", "P", "P", "In", "In", "P", "P", "In", "In", "P", "P", "In", "In", "P", "Hf", "P", "Hf", "P", "In", "Hf", "Hf", "P", "Hf", "Hf", "Hf", "P", "Hf", "Hf", "Hf", "Hf", "Hf", "Hf", "Hf", "Hf", "Hf", "Hf", "Hf", "Hf", "Hf", "Hf", "Hf"], "cartesian_positions_angstrom": [[-7.192, 1.062, -16.802], [-1.874, 5.414, -16.779], [-4.046, 2.433, -16.767], [-1.38, 2.366, -16.265], [-4.836, 5.172, -16.049], [-7.783, 4.009, -15.632], [-3.377, 0.971, -14.301], [-0.519, 0.943, -14.281], [-2.345, 3.914, -14.141], [-6.532, 5.758, -14.141], [-5.899, 2.355, -13.618], [-0.02, 3.068, -13.101], [-1.979, 5.76, -12.291], [-4.574, 5.224, -12.089], [-7.85, 5.207, -11.908], [-3.342, 2.248, -11.628], [-5.99, 1.234, -11.237], [-4.189, 4.534, -9.521], [-8.313, 4.407, -9.455], [-6.206, 2.954, -9.314], [-2.09, 3.007, -9.272], [-4.195, 5.894, -7.344], [-8.332, 5.88, -7.331], [-2.079, 1.44, -7.284], [-6.265, 1.465, -7.267], [-2.087, 2.952, -5.218], [-6.262, 2.952, -5.218], [-4.174, 4.428, -5.218], [0.0, 4.428, -5.218], [0.0, 0.0, -3.131], [-4.174, 0.0, -3.131], [-2.087, 1.476, -3.131], [-6.262, 1.476, -3.131], [-6.262, 2.952, -1.044], [-2.087, 2.952, -1.044], [0.0, 4.428, -1.044], [-4.174, 4.428, -1.044], [-4.174, 0.0, 1.044], [0.0, 0.0, 1.044], [-6.262, 1.476, 1.044], [-2.087, 1.476, 1.044], [-2.087, 2.952, 3.131], [-6.262, 2.952, 3.131], [-4.174, 4.428, 3.131], [0.0, 4.428, 3.131], [0.0, 0.0, 5.218], [-4.174, 0.0, 5.218], [-2.087, 1.476, 5.218], [-6.262, 1.476, 5.218], [-2.085, 3.041, 7.209], [-6.367, 2.944, 7.313], [-4.236, 4.396, 7.352], [-0.035, 4.569, 7.462], [-7.502, 0.906, 8.896], [-4.156, 0.059, 9.452], [-1.565, 2.0, 9.522], [-0.199, 4.313, 10.26], [-6.184, 3.614, 10.375], [-3.845, 2.884, 10.421], [-7.657, 0.439, 11.543], [-2.54, 4.903, 11.951], [-1.356, 1.884, 12.176], [-5.498, 5.278, 12.398], [-4.004, 1.533, 12.517], [-6.561, 2.413, 12.67], [-0.214, 4.908, 13.706], [-3.318, 3.268, 14.322], [-6.43, 0.695, 14.689], [-3.153, 0.32, 14.692], [-0.422, 2.047, 15.048], [-6.059, 4.069, 15.199], [-7.408, 6.009, 17.125], [-4.843, 1.898, 16.853], [-1.654, 4.362, 16.672], [-1.935, 1.35, 17.653], [-7.575, 2.999, 17.889], [-4.503, 4.897, 17.729], [-0.594, 5.037, 19.514], [-5.878, 1.188, 19.616], [-3.079, 3.158, 19.698], [-3.254, 6.089, 20.485], [-0.373, 1.931, 20.76], [-6.112, 4.086, 20.354]]}, "structure_relaxed_in_r2scan": {"lattice_angstrom": [[0.0, 5.904, 0.0], [-8.349, 0.0, 0.0], [-2.394, -2.33, 39.338]], "species": ["Hf", "Hf", "Hf", "P", "Hf", "Hf", "In", "Hf", "Hf", "P", "Hf", "P", "P", "Hf", "Hf", "In", "P", "P", "P", "In", "In", "In", "In", "P", "P", "In", "In", "P", "P", "In", "In", "P", "P", "In", "In", "P", "P", "In", "In", "P", "P", "In", "In", "P", "P", "In", "In", "P", "P", "In", "In", "P", "P", "In", "In", "P", "Hf", "P", "Hf", "P", "In", "Hf", "Hf", "P", "Hf", "Hf", "Hf", "P", "Hf", "Hf", "Hf", "Hf", "Hf", "Hf", "Hf", "Hf", "Hf", "Hf", "Hf", "Hf", "Hf", "Hf", "Hf"], "cartesian_positions_angstrom": [[-7.253, 0.954, -16.896], [-1.877, 5.36, -16.83], [-4.04, 2.419, -16.796], [-1.368, 2.355, -16.308], [-4.861, 5.151, -16.106], [-7.769, 3.994, -15.706], [-3.41, 0.915, -14.352], [-0.545, 0.906, -14.358], [-2.308, 3.874, -14.162], [-6.546, 5.761, -14.215], [-5.886, 2.312, -13.624], [0.028, 3.053, -13.183], [-1.972, 5.717, -12.346], [-4.574, 5.229, -12.035], [-7.847, 5.2, -11.924], [-3.32, 2.252, -11.706], [-5.983, 1.224, -11.2], [-4.166, 4.531, -9.495], [-8.313, 4.406, -9.494], [-6.189, 2.956, -9.302], [-2.085, 2.959, -9.341], [-4.193, 5.909, -7.339], [-8.341, 5.863, -7.357], [-2.077, 1.445, -7.288], [-6.278, 1.458, -7.25], [-2.087, 2.952, -5.218], [-6.262, 2.952, -5.218], [-4.174, 4.428, -5.218], [0.0, 4.428, -5.218], [0.0, 0.0, -3.131], [-4.174, 0.0, -3.131], [-2.087, 1.476, -3.131], [-6.262, 1.476, -3.131], [-6.262, 2.952, -1.044], [-2.087, 2.952, -1.044], [0.0, 4.428, -1.044], [-4.174, 4.428, -1.044], [-4.174, 0.0, 1.044], [0.0, 0.0, 1.044], [-6.262, 1.476, 1.044], [-2.087, 1.476, 1.044], [-2.087, 2.952, 3.131], [-6.262, 2.952, 3.131], [-4.174, 4.428, 3.131], [0.0, 4.428, 3.131], [0.0, 0.0, 5.218], [-4.174, 0.0, 5.218], [-2.087, 1.476, 5.218], [-6.262, 1.476, 5.218], [-2.081, 3.067, 7.218], [-6.391, 2.981, 7.295], [-4.244, 4.405, 7.36], [-0.05, 4.613, 7.489], [-7.523, 0.992, 8.904], [-4.169, 0.075, 9.458], [-1.54, 2.127, 9.585], [-0.192, 4.371, 10.334], [-6.178, 3.658, 10.429], [-3.85, 2.903, 10.435], [-7.701, 0.52, 11.592], [-2.578, 4.925, 11.989], [-1.382, 1.949, 12.233], [-5.525, 5.35, 12.41], [-4.054, 1.592, 12.549], [-6.606, 2.5, 12.777], [-0.255, 4.918, 13.767], [-3.366, 3.272, 14.382], [-6.482, 0.74, 14.67], [-3.231, 0.329, 14.656], [-0.447, 2.082, 15.129], [-5.985, 4.25, 15.273], [-7.494, 5.998, 17.162], [-4.938, 1.84, 16.8], [-1.775, 4.381, 16.696], [-1.999, 1.388, 17.671], [-7.622, 3.001, 17.914], [-4.557, 4.824, 17.838], [-0.683, 5.033, 19.558], [-5.936, 1.2, 19.642], [-3.062, 3.139, 19.81], [-3.374, 6.015, 20.534], [-0.419, 1.89, 20.758], [-6.183, 4.1, 20.372]]}}, {"contact_face": "(10-11)", "contact_strains_percent": [5.5, -4.8], "area_angstrom2": 73.9, "formula": "Hf46In35P41", "electron_barrier_eV": 0.28, "hole_barrier_eV": 1.05, "interface_energy_J_per_m2": -1.6, "rough_electron_barriers_at_the_semiconductors_upper_and_lower_faces_from_the_field_in_its_middle_eV": [0.1, 0.47], "depth_of_the_deepest_atom_whose_bonding_differs_from_the_bulks_angstrom": 4.0, "k_mesh": [4, 4, 1], "largest_force_eV_per_angstrom": 0.098, "relaxation_settled": true, "thickest_mixed_layer_angstrom": 4.0, "contact_atoms": 46, "contact_atoms_over_3.6_angstrom_from_the_semiconductors": 17, "structure_from_the_learned_potential": {"lattice_angstrom": [[4.174, 5.904, 0.0], [-8.349, 5.904, 0.0], [-3.051, -1.829, 38.916]], "species": ["Hf", "Hf", "Hf", "Hf", "Hf", "Hf", "Hf", "Hf", "P", "P", "P", "P", "P", "Hf", "Hf", "Hf", "Hf", "Hf", "P", "In", "P", "In", "In", "In", "P", "In", "In", "P", "P", "In", "In", "In", "In", "P", "P", "P", "In", "In", "In", "P", "P", "P", "In", "In", "In", "P", "P", "P", "In", "In", "In", "P", "P", "P", "In", "In", "In", "P", "P", "P", "In", "In", "In", "P", "P", "P", "In", "In", "P", "P", "P", "In", "In", "P", "In", "P", "In", "P", "In", "P", "Hf", "Hf", "Hf", "In", "In", "In", "P", "P", "P", "Hf", "Hf", "Hf", "Hf", "Hf", "Hf", "P", "P", "P", "Hf", "Hf", "Hf", "Hf", "Hf", "Hf", "Hf", "Hf", "Hf", "Hf", "Hf", "Hf", "Hf", "Hf", "Hf", "Hf", "Hf", "Hf", "Hf", "Hf", "Hf", "Hf", "Hf", "Hf"], "cartesian_positions_angstrom": [[-6.865, 5.662, -14.631], [-0.612, 5.789, -14.625], [-0.452, 2.739, -14.509], [-2.429, 8.466, -14.338], [2.56, 5.753, -14.248], [-3.54, 2.68, -14.12], [-3.829, 5.739, -14.143], [-5.676, 8.517, -14.042], [-1.88, 4.267, -12.842], [-5.525, 4.268, -12.692], [0.46, 1.195, -12.701], [0.792, 6.581, -12.517], [-3.846, 7.632, -12.308], [-3.937, 10.234, -11.942], [0.806, 4.036, -11.904], [-1.552, 6.561, -11.651], [-1.578, 2.12, -11.448], [-5.873, 6.419, -11.394], [-0.872, 4.629, -9.869], [2.546, 5.578, -9.756], [-3.05, 10.886, -9.587], [-1.882, 8.557, -9.475], [1.754, 2.758, -9.422], [-3.162, 3.452, -9.136], [2.022, 7.401, -7.46], [-4.106, 5.694, -7.468], [-0.1, 5.79, -7.423], [-6.108, 7.413, -7.266], [-2.135, 7.351, -7.235], [-8.219, 5.984, -7.24], [-2.087, 8.855, -5.218], [-6.262, 8.855, -5.218], [-2.087, 2.952, -5.218], [-4.174, 4.428, -5.218], [-4.174, 10.331, -5.218], [0.0, 4.428, -5.218], [-4.174, 5.904, -3.131], [-4.174, 11.807, -3.131], [0.0, 5.904, -3.131], [-2.087, 7.38, -3.131], [-6.262, 7.38, -3.131], [2.087, 7.38, -3.131], [-2.087, 8.855, -1.044], [-6.262, 8.855, -1.044], [-2.087, 2.952, -1.044], [-4.174, 4.428, -1.044], [-4.174, 10.331, -1.044], [0.0, 4.428, -1.044], [-4.174, 5.904, 1.044], [-8.349, 5.904, 1.044], [0.0, 5.904, 1.044], [-2.087, 7.38, 1.044], [-6.262, 7.38, 1.044], [2.087, 7.38, 1.044], [-2.087, 8.855, 3.131], [-6.262, 8.855, 3.131], [-2.087, 2.952, 3.131], [-4.174, 4.428, 3.131], [-4.174, 10.331, 3.131], [0.0, 4.428, 3.131], [-4.174, 5.904, 5.218], [-8.349, 5.904, 5.218], [0.0, 5.904, 5.218], [-2.087, 7.38, 5.218], [-6.262, 7.38, 5.218], [2.087, 7.38, 5.218], [2.085, 3.012, 7.266], [-2.095, 2.989, 7.212], [-4.224, 4.413, 7.304], [-4.131, 10.322, 7.32], [-0.014, 4.443, 7.308], [-2.113, 8.743, 7.434], [0.062, 0.11, 9.304], [2.092, 7.343, 9.217], [-4.235, 5.784, 9.44], [-6.202, 7.604, 9.506], [-0.005, 5.826, 9.454], [-2.009, 7.403, 9.749], [-2.502, 3.412, 10.752], [-3.473, 10.18, 11.194], [-1.268, 9.024, 11.75], [-6.326, 6.383, 11.756], [-2.948, 6.006, 12.108], [-5.754, 9.322, 11.97], [-0.176, 4.6, 12.081], [1.165, 7.152, 12.529], [-0.26, 0.972, 12.848], [-4.869, 4.904, 13.55], [-2.538, 7.988, 13.707], [-3.284, 10.526, 13.977], [0.82, 2.904, 14.37], [-2.81, 3.613, 14.508], [-4.886, 7.282, 14.38], [-0.713, 6.431, 14.65], [2.626, 6.36, 14.964], [-5.291, 9.716, 15.507], [-0.741, 4.222, 15.742], [-7.243, 6.596, 15.704], [-0.588, 2.193, 17.162], [-2.729, 8.239, 16.455], [0.448, 8.046, 17.05], [-2.288, 5.228, 17.352], [-5.744, 7.905, 17.327], [-5.205, 4.861, 16.511], [-4.067, 10.913, 17.478], [1.125, 4.911, 17.254], [2.37, 6.677, 19.516], [-0.713, 6.642, 19.526], [-7.031, 6.659, 19.733], [-3.962, 6.662, 19.487], [2.788, 3.565, 19.906], [-0.398, 3.568, 19.81], [-2.341, 9.378, 19.448], [-3.474, 3.557, 19.793], [0.957, 5.234, 21.921], [-2.123, 5.332, 22.01], [4.141, 5.296, 22.164], [-5.325, 5.218, 21.895], [1.22, 2.134, 22.348], [-1.871, 2.225, 22.254], [-3.906, 8.065, 22.21], [-0.858, 8.097, 22.132]]}, "structure_relaxed_in_r2scan": {"lattice_angstrom": [[4.174, 5.904, 0.0], [-8.349, 5.904, 0.0], [-3.055, -1.824, 38.948]], "species": ["Hf", "Hf", "Hf", "Hf", "Hf", "Hf", "Hf", "Hf", "P", "P", "P", "P", "P", "Hf", "Hf", "Hf", "Hf", "Hf", "P", "In", "P", "In", "In", "In", "P", "In", "In", "P", "P", "In", "In", "In", "In", "P", "P", "P", "In", "In", "In", "P", "P", "P", "In", "In", "In", "P", "P", "P", "In", "In", "In", "P", "P", "P", "In", "In", "In", "P", "P", "P", "In", "In", "In", "P", "P", "P", "In", "In", "P", "P", "P", "In", "In", "P", "In", "P", "In", "P", "In", "P", "Hf", "Hf", "Hf", "In", "In", "In", "P", "P", "P", "Hf", "Hf", "Hf", "Hf", "Hf", "Hf", "P", "P", "P", "Hf", "Hf", "Hf", "Hf", "Hf", "Hf", "Hf", "Hf", "Hf", "Hf", "Hf", "Hf", "Hf", "Hf", "Hf", "Hf", "Hf", "Hf", "Hf", "Hf", "Hf", "Hf", "Hf", "Hf"], "cartesian_positions_angstrom": [[-6.815, 5.599, -14.679], [-0.6, 5.752, -14.634], [-0.508, 2.735, -14.532], [-2.505, 8.455, -14.372], [2.616, 5.694, -14.236], [-3.604, 2.709, -14.106], [-3.77, 5.707, -14.093], [-5.709, 8.488, -14.111], [-1.895, 4.266, -12.783], [-5.539, 4.236, -12.701], [0.466, 1.141, -12.757], [0.834, 6.55, -12.587], [-3.868, 7.598, -12.34], [-3.949, 10.163, -11.906], [0.801, 4.004, -11.963], [-1.492, 6.636, -11.653], [-1.565, 2.042, -11.476], [-5.89, 6.406, -11.386], [-0.837, 4.666, -9.886], [2.407, 5.656, -9.708], [-3.124, 10.919, -9.568], [-1.988, 8.574, -9.486], [1.85, 2.781, -9.432], [-3.173, 3.427, -9.229], [2.002, 7.406, -7.432], [-4.116, 5.664, -7.508], [-0.127, 5.804, -7.425], [-6.12, 7.411, -7.267], [-2.166, 7.359, -7.243], [-8.23, 5.998, -7.229], [-2.087, 8.855, -5.218], [-6.262, 8.855, -5.218], [-2.087, 2.952, -5.218], [-4.174, 4.428, -5.218], [-4.174, 10.331, -5.218], [0.0, 4.428, -5.218], [-4.174, 5.904, -3.131], [-4.174, 11.807, -3.131], [0.0, 5.904, -3.131], [-2.087, 7.38, -3.131], [-6.262, 7.38, -3.131], [2.087, 7.38, -3.131], [-2.087, 8.855, -1.044], [-6.262, 8.855, -1.044], [-2.087, 2.952, -1.044], [-4.174, 4.428, -1.044], [-4.174, 10.331, -1.044], [0.0, 4.428, -1.044], [-4.174, 5.904, 1.044], [-8.349, 5.904, 1.044], [0.0, 5.904, 1.044], [-2.087, 7.38, 1.044], [-6.262, 7.38, 1.044], [2.087, 7.38, 1.044], [-2.087, 8.855, 3.131], [-6.262, 8.855, 3.131], [-2.087, 2.952, 3.131], [-4.174, 4.428, 3.131], [-4.174, 10.331, 3.131], [0.0, 4.428, 3.131], [-4.174, 5.904, 5.218], [-8.349, 5.904, 5.218], [0.0, 5.904, 5.218], [-2.087, 7.38, 5.218], [-6.262, 7.38, 5.218], [2.087, 7.38, 5.218], [2.083, 3.016, 7.264], [-2.074, 3.011, 7.205], [-4.212, 4.427, 7.293], [-4.134, 10.333, 7.319], [0.003, 4.469, 7.319], [-2.103, 8.752, 7.442], [0.018, 0.105, 9.328], [2.104, 7.422, 9.233], [-4.192, 5.793, 9.435], [-6.223, 7.566, 9.487], [0.05, 5.851, 9.5], [-1.952, 7.45, 9.731], [-2.553, 3.479, 10.796], [-3.502, 10.132, 11.213], [-1.302, 8.966, 11.818], [-6.313, 6.343, 11.702], [-3.053, 6.103, 12.082], [-5.81, 9.271, 11.932], [-0.222, 4.633, 12.144], [1.169, 7.127, 12.455], [-0.286, 0.909, 12.838], [-4.882, 4.88, 13.533], [-2.599, 7.996, 13.782], [-3.3, 10.568, 13.987], [0.796, 2.85, 14.309], [-2.9, 3.556, 14.498], [-4.94, 7.226, 14.413], [-0.69, 6.509, 14.675], [2.534, 6.413, 14.98], [-5.341, 9.732, 15.477], [-0.772, 4.197, 15.677], [-7.252, 6.589, 15.74], [-0.622, 2.169, 17.2], [-2.738, 8.204, 16.483], [0.457, 8.008, 17.068], [-2.265, 5.192, 17.398], [-5.758, 7.935, 17.338], [-5.226, 4.876, 16.692], [-4.104, 10.864, 17.496], [1.102, 4.932, 17.252], [2.44, 6.59, 19.603], [-0.682, 6.586, 19.569], [-6.972, 6.528, 19.698], [-3.976, 6.591, 19.5], [2.794, 3.518, 19.948], [-0.339, 3.524, 19.858], [-2.369, 9.278, 19.533], [-3.442, 3.5, 19.813], [0.975, 5.236, 21.921], [-2.124, 5.326, 22.028], [4.184, 5.229, 22.096], [-5.296, 5.224, 21.876], [1.203, 2.128, 22.291], [-1.87, 2.234, 22.294], [-3.89, 8.023, 22.158], [-0.82, 8.079, 22.15]]}}], "notes_on_the_results": {"notes": ["in cells 1, 2 and 3 the two interfaces together are rich in the semiconductor's anions, as the search could choose among a face's endings and add atoms; a real contact with fewer to draw on could have another barrier", "at electron barriers under 0.09 eV the Fermi level is inside r²SCAN's own conduction band, whose electrons may hold the barrier up", "in all of its cells the two crystals have mixed, so the interface isn't abrupt: the barrier there is that of the mixed layer found, and not of the contact's own crystal and face, and the interface energy includes the heat of that reaction, as far as this thin cell and short search let it go", "the search could add or remove atoms at the chemical potentials given, as if from a reservoir, and the interface energy includes what that gained; had the two crystals been their only source, with pure elements left over, the same cells would give −1.41 J/m², or less if those elements reacted in turn"]}, "run_times": ["structure search with the learned potential PET-MAD, 7 runs (83 to 173 atoms): 425 to 906 s each on 16 vCPUs (AMD EPYC, Intel Xeon).", "r²SCAN relaxation in our DFT code, 3 runs (83 to 128 atoms): 166 to 390 s each on 16 vCPUs (AMD EPYC).", "r²SCAN single point in our DFT code (128 atoms): 1,132 s on 16 vCPUs (AMD EPYC).", "r²SCAN single point in our DFT code, 2 runs (83 to 122 atoms): 105 to 381 s each on 16 vCPUs (AMD EPYC)."]}